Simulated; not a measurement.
{"formula": "CuAl2S4", "space_group": "P-42m", "property": "band gap", "method": {"name": "HSE06, without phonons or spin–orbit coupling", "program": "dft", "known_error": "In our tests HSE06 and r²SCAN disagreed on which magnets are half-metals, as on Co₂MnSi and Co₂FeSi, and we have no test of one spin's gap against measurement."}, "notes": ["HSE06 exaggerates a metal's splitting of the spins, and can make a half-metal of one that really has no such gap, or no moments.", "The calculation keeps the crystal's symmetry, so it could miss a gap that needs orbitals or charges to order, or atoms to pair.", "The remaining notes are on the crystal's structure and ground state.", "r²SCAN can give a metal moments that are too large, or that the real one lacks, and can choose the wrong order."], "caution": "The crystal's structure or ground state is in some doubt; see the notes after the results.", "values": {"band_gap_eV": 0.0, "gap_of_one_spin_eV": 4.0}, "structure": {"cell": {"a": 5.075, "c": 5.485}, "sites": [["Cu", "1a", 0, 0, 0], ["Al", "2f", 0.5, 0, 0.5], ["S", "4n", 0.2572, 0.2572, 0.2493]], "relaxed_in": "r²SCAN", "starting_structure": "a calculated one from the Alexandria database"}, "ground_state": {"method": "r²SCAN", "program": "dft", "energy_above_hull_meV_per_atom": 77, "band_gap_eV": 0.0, "magnetic_order": "ferromagnetic"}, "notes_on_the_results": {"notes": ["It is a half-metal in HSE06: the majority spin has a gap of 4.00 eV, with the Fermi level about 0.4 eV above the gap's lower edge.", "In r²SCAN it is a half-metal too.", "The remaining notes are on the crystal's structure and ground state.", "Another structure of this formula, one from OQMD in space group Fd-3m, lies 30 meV per atom below the crystal."]}, "run_times": {"this_property": ["HSE06 single point with band energies, 2 runs (7 atoms, 108 k-points, spin-polarised): 27 s (bands at 7 k-points) and 37 s (bands at 1 k-point) on 16 vCPUs (Intel Xeon).", "PBEsol+U single point (7 atoms, 3×3×3 k-mesh, spin-polarised): 5 s on 4 vCPUs (Intel Xeon).", "HSE06 single point (7 atoms, 108 k-points, spin-polarised): 30 s on 16 vCPUs (Intel Xeon).", "Together these used 25 vCPU-minutes."]}}